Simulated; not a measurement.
{"formula": "Li3Tc2O6", "space_group": "C2/m", "property": "magnetic ground state among collinear orders", "method": {"name": "r²SCAN", "program": "dft", "known_error": "On insulators without a U in our tests, it told rightly whether a magnet has a net moment or is an antiferromagnet in 124 of 135, missed measured ordered moments by 0.4 μB on average, and gave an order to 9 of 22 that really have none. Its competing phases and elements may have used any of our builds. Put on one zero, their energies agreed within 0.13 meV per atom in nine of ten, but about one magnetic run in fifty ended in another state."}, "notes": ["The moments are spins alone, and a site's is that within a sphere whose radius is about 0.4 of its atom's shortest bond. That holds only a third to three quarters of a 4d or 5d ion's spin.", "A label such as O2 counts that element's sites, in the structure's order."], "caution": "Some of these results are doubtful; see the notes after them.", "structure": {"cell": {"a": 5.07, "b": 8.565, "c": 5.069, "beta": 105.68}, "sites": [["Li", "2a", 0, 0, 0], ["Li", "4h", 0, 0.1637, 0.5], ["Tc", "4g", 0, 0.356, 0], ["O", "4i", 0.2533, 0, 0.7457], ["O", "8j", 0.2379, 0.1815, 0.2138]], "relaxed_in": "r²SCAN", "starting_structure": "a calculated one from the Open Quantum Materials Database"}, "values": {"magnetic_order": "antiferromagnetic", "kind_of_order_is_decided_in_this_method": true, "net_moment_μB_per_formula_unit": 0.0, "site_moments_μB": {"Tc": [0.85, -0.85], "O2": [0.04, -0.04]}, "list_of_orders": [{"order": "spins opposed in all of the Tc–Tc pairs at 2.47 Å, none at 3.12 Å and half at 5.07 Å", "energy_meV_per_magnetic_atom": -50}, {"order": "spins opposed in all of the Tc–Tc pairs at 2.47 Å, none at 3.12 Å and none at 5.07 Å", "energy_meV_per_magnetic_atom": -45}, {"order": "the ground state's order (spins opposed in all of the Tc–Tc pairs at 2.47 Å, half at 3.12 Å and half at 5.07 Å)", "energy_meV_per_magnetic_atom": -44}, {"order": "spins opposed in all of the Tc–Tc pairs at 2.47 Å, all at 3.12 Å and none at 5.07 Å", "energy_meV_per_magnetic_atom": -9.6}, {"order": "parallel spins", "energy_meV_per_magnetic_atom": 0}]}, "ground_state": {"method": "r²SCAN", "program": "dft", "energy_above_hull_meV_per_atom": 55}, "notes_on_the_results": {"notes": ["By their coarse meshes of k-points, the list's energies can be several meV off.", "Spins are opposed in all of the Tc–Tc pairs at 2.47 Å and in half at 3.12 Å. The spins form (110) layers 1.2 to 3.0 Å apart, two up and two down.", "This is the lowest state found from 24 collinear starts. The list's distances and energies, per Tc, are from rougher runs with fewer k-points, on one structure close to the final one. With the two compared states relaxed and with the full k-points, this state lies 53 meV per Tc below parallel spins. The order that is lowest in the list has no final run to set against this one, so the pattern of the opposed spins is in doubt. The list leaves out further states, from +0.3 up.", "In its magnetic order, a distortion strains the crystal by up to 0.3% and shifts atoms by up to 0.04 Å, which is averaged out in the structure that is given. Before that averaging, Tc has 6 O at 1.94 to 2.04 Å.", "Without a U, the gap in r²SCAN of a compound with moments on an open d shell can be several times too narrow."]}}